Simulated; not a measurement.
{"property": "formation energy and charge levels of a defect in a 2D semiconductor or insulator", "host": "monolayer WTe₂ (2H)", "formula": "WTe2", "defect": "Re on a site of W", "symbol": "Re_W", "series": ["Atoms on a site of W, in monolayer WTe₂, with what is put in changing", "Monolayers with Re on the site of a cation, with the host changing"], "method": "Plane-wave PAW DFT in our DFT code, on a free-standing monolayer that repeats only in its plane, with no symmetry and no vibrations. r²SCAN+rVV10 made 73 rough relaxations in a cell of 36 sites at one k-point, from different sites, remade bonds, random moves and net spins, and from the lowest neutral shapes among 120 relaxations in the learned potential PET-MAD and in another. r²SCAN+rVV10 relaxed the lowest few at each charge in the main cell of 108 sites at Γ, and HSE06, which has no dispersion here, relaxed the lowest few of those, and each charge's shape at the next. r²SCAN+rVV10 also tried HSE06's lowest. rev-vdW-DF2 relaxed only r²SCAN+rVV10's lowest, or failing that HSE06's. Each of these three functionals has its own lattice, which is held. Forces were brought under 0.025 eV/Å. The charges from −2 to +2 were tried. The screened hybrid is a single point on HSE06's structure. It is r²SCAN with a share of exact exchange that follows the sheet's calculated screening, from 5% at short range to 100% at long range. Spin–orbit coupling is only in the values that name it, which are single points with any moment along the normal. Each listed charge's lowest state in the main cell was tested by our DFT code's search for lower electronic states. A charged cell is corrected to a lone defect by our own form of the dielectric-slab correction (after Komsa and others, Phys. Rev. X 4, 031044), with r²SCAN+rVV10's static polarisabilities and the far atoms' potentials.", "lab_check_and_known_error": "This kind missed its lab check for levels, sites and ionisation energies, and passed it for the type of doping. The levels were measured by tunnelling in Mo and W dichalcogenides on substrates, while these sheets are free, and are themselves uncertain by 0.1 to 0.35 eV. With spin–orbit shifts added, HSE06's one-electron levels missed 21 measured depths by 0.30 eV on average (14% of the gap, against a mark of 10%), mostly by being shallower, and ordered 87% of clearly different pairs rightly. Its charge transition levels missed 12 by 0.29 eV (15%), the screened hybrid's by 0.27 (14%), and both ordered only 55% rightly. HSE06 had the measured type of doping in 24 of 26 cases, and the site, shape or spin in 10 of 14, some of them measured on thicker crystals, and two hosts' ionisation energies missed by 3% on average. Before doubtful measurements were set aside those were 25 of 29, 10 of 15 and, for three hosts, 6%. No formation energy was checked against a measurement. In r²SCAN+rVV10, and mostly in Mo and W dichalcogenides, a cell about twice as large moved formation energies and levels by 0.02 eV on average (under 1% of the mean energy or gap), though a shallow carrier's can move by 0.2. In that functional VASP repeated 49 formation energies to 0.02 eV on average (0.7% of their mean size), and 99 levels to under 0.01 eV (0.3% of the gap). In 59 cases from across this kind, a search with three times the starts found an HSE06 state that was over 0.1 eV lower (4% of a typical gap) at 10 of 195 charges, by up to 0.85 eV, though at none in a Mo or W dichalcogenide.", "definitions": "A defect counts as named while its guests stay near their sites and no other atom leaves its own by most of a bond. Other defects of the same atoms, such as swaps, weren't searched in full. Charge transition levels are thermodynamic, between the lowest shapes and spins found at each charge, and include the weakly screened energy of charging a sheet in vacuum. Of the band gaps, only the screened hybrid's and G₀W₀'s have that energy too, so a level just beyond another method's edge (a negative depth) can be inside a free sheet's gap. The screened hybrid's depths can be a few tenths of an eV too large, as its gap is mostly wider than G₀W₀'s and lacks spin–orbit coupling. A substrate or a dielectric would narrow the gap, and make donors and acceptors shallower. A carrier spreads over the cell if its mean weight on the outer half of the atoms is over 60% of that on all. A charge that is only such a carrier isn't counted, and a method that doesn't hold a charge has no value for its levels. A defect that is positive at mid-gap acts as a donor, and one that is negative as an acceptor, while a neutral one may still be a deep trap. There two charges are given where a level lies within 0.1 eV, and a neutral defect's spread carrier counts as given up. The screening length is 2π times the in-plane polarisability. One-electron levels are Kohn–Sham eigenvalues above that method's valence band, aligned by the far atoms with no charge correction. They're among the ten bands on either side of the last filled one, less those that spread over the cell. Without spin or spin–orbit coupling each holds two electrons. HSE06's solid reservoirs have r²SCAN+rVV10's cells, which are scaled to its own minimum unless they hold layers, chains or molecules. In a limit that is rich in one of the host's elements, the monolayer sets the other's, and no further compound is considered. A method in which the monolayer is unstable against its elements has no such limits. Heights count from the bent sheet, and nearest atoms are in Å from the defect's middle, with z along the normal. Moments are Hirshfeld's. A small v is a vacancy.", "notes": ["This semiconducting 2H form of WTe₂ is metastable. In r²SCAN+rVV10 the 1T′ monolayer is 0.12 eV lower for each formula unit.", "HSE06 suits metals poorly, so its formation energies that rest on metallic Re are less sure, though the levels don't rest on that. In HSE06, r²SCAN+rVV10 and rev-vdW-DF2 that metal has a cohesion of about 6.8, 8.0 and 8.1 eV an atom.", "At the charge +2, r²SCAN+rVV10 didn't hold a further hole at the defect.", "In r²SCAN+rVV10 the level to the charge -2 lies well inside the conduction band, and isn't listed."], "host_values": {"lattice_constants_Å": {"HSE06": [3.52], "r²SCAN+rVV10": [3.538], "rev-vdW-DF2": [3.541]}, "bonds_in_HSE06_Å": {"W–Te": [2.71]}, "band_gap_eV": {"HSE06": 1.53, "screened hybrid": 1.9, "r²SCAN+rVV10": 1.18, "rev-vdW-DF2": 1.1, "r²SCAN+rVV10 with spin–orbit coupling": 0.86, "G₀W₀ from r²SCAN, on HSE06's structure": 1.71}, "valence_band_from_the_vacuum_eV": {"HSE06": -5.0, "screened hybrid": -5.2, "r²SCAN+rVV10": -4.88, "rev-vdW-DF2": -4.9, "r²SCAN+rVV10 with spin–orbit coupling": -4.59}, "static_screening_length_in_r²SCAN+rVV10_Å": 61.4, "carriers_trapped_by_the_perfect_sheet": {"about": "In the same cells and methods, the sheet with no defect was searched for a pair of holes or of electrons that traps itself, from joined atoms and broken bonds, and in HSE06 for a single carrier, from a few distortions. A positive depth means that they are lower trapped than in the band, and a negative one that the state is metastable. No barrier to trapping was calculated, and none of this was checked against a measurement.", "states": [{"carriers": "an electron", "structure_in_HSE06": "No bond is made or broken. The largest moment is 0.49 μB, on W.", "transition": "(0/-1)", "below_the_conduction_band_eV": {"HSE06": -0.28, "screened hybrid": -0.08}}]}, "formation_energy_eV_per_formula_unit": {"HSE06": -0.39, "r²SCAN+rVV10": 0.01, "rev-vdW-DF2": 0.06}}, "formation_energy_when_neutral_eV": {"from hcp Re and bcc W": {"HSE06": 0.83, "r²SCAN+rVV10": 0.89, "rev-vdW-DF2": 0.96}, "on the two limits": "They are lower bounds, since a guest's own compounds with the host's elements may form first, which can raise them by several eV.", "W-rich, with Re from hcp Re": {"HSE06": 0.83}, "Te-rich, with Re from hcp Re": {"HSE06": 0.44}}, "charge_with_the_Fermi_level_at_mid_gap": {"HSE06": "+1 or 0", "screened hybrid": "+1 or 0", "r²SCAN+rVV10": "+1 or 0", "rev-vdW-DF2": "+1 or 0"}, "charges_stable_within_the_gap": {"HSE06": [1, 0, -1], "screened hybrid": [1, 0, -1]}, "charge_transition_levels": [{"transition": "(+1/0)", "from_the_vacuum_eV": {"HSE06": -4.24, "screened hybrid": -4.22, "r²SCAN+rVV10": -4.27, "rev-vdW-DF2": -4.27, "r²SCAN+rVV10 with spin–orbit coupling": -4.26}, "above_the_valence_band_eV": {"HSE06": 0.76, "screened hybrid": 0.98, "r²SCAN+rVV10": 0.61, "rev-vdW-DF2": 0.62, "r²SCAN+rVV10 with spin–orbit coupling": 0.33}, "below_the_conduction_band_eV": {"HSE06": 0.77, "screened hybrid": 0.92, "r²SCAN+rVV10": 0.57, "rev-vdW-DF2": 0.47, "r²SCAN+rVV10 with spin–orbit coupling": 0.53}}, {"transition": "(0/-1)", "from_the_vacuum_eV": {"HSE06": -3.63, "screened hybrid": -3.6, "r²SCAN+rVV10": -3.66, "rev-vdW-DF2": -3.79, "r²SCAN+rVV10 with spin–orbit coupling": -3.67}, "above_the_valence_band_eV": {"HSE06": 1.37, "screened hybrid": 1.6, "r²SCAN+rVV10": 1.21, "rev-vdW-DF2": 1.11, "r²SCAN+rVV10 with spin–orbit coupling": 0.92}, "below_the_conduction_band_eV": {"HSE06": 0.16, "screened hybrid": 0.3, "r²SCAN+rVV10": -0.04, "rev-vdW-DF2": -0.01, "r²SCAN+rVV10 with spin–orbit coupling": -0.06}}], "agreement_of_the_methods": "HSE06, r²SCAN+rVV10 and rev-vdW-DF2 agree on the sign of the formation energy from the elements, and span 0.13 eV, or 14% of the largest. HSE06, screened hybrid, r²SCAN+rVV10 and rev-vdW-DF2 agree on its charge at mid-gap, though a level lies close to there. From the vacuum, the 4 functionals' (+1/0) levels span 0.05 eV, or 3% of HSE06's gap. From the vacuum, the 4 functionals' (0/-1) levels span 0.19 eV, or 12% of HSE06's gap.", "states": [{"charge": 1, "method": "HSE06", "net_spin_μB": 0, "structure": "One Re lies on a site of W, with 6 Te at 2.68 Å and 6 W at 3.52 Å.", "Bader_charges_e": ["Re +0.13"], "one_electron_levels_in_the_gap_eV": {"HSE06": ["1.33: empty, 67% on W, 17% on Te, 16% on Re"], "r²SCAN+rVV10 with spin–orbit coupling": ["0.69 (×2): empty"]}, "charge_correction_eV": 0.66, "nearest_atoms": ["Re 0.00 0.00 0.01", "Te 0.00 2.02 -1.77", "Te 1.74 -1.00 -1.77", "Te -1.74 -1.00 -1.77", "Te 0.00 2.02 1.78", "Te 1.74 -1.01 1.78", "Te -1.74 -1.01 1.78", "W 3.51 0.01 0.00", "W 1.76 -3.04 0.00", "W -1.76 -3.05 0.00", "W -3.51 0.01 0.00", "W -1.76 3.05 0.00", "W 1.77 3.05 0.00"]}, {"charge": 0, "method": "HSE06", "net_spin_μB": 1, "structure": "One Re lies 0.23 Å sideways from a site of W, with 6 Te at 2.64 (×2) and 2.71 (×4) Å and 4 W at 3.30 (×2) and 3.55 (×2) Å.", "largest_moments_μB": ["Re 0.55", "W 0.23", "W 0.22", "W 0.08", "W -0.06", "W -0.06"], "Bader_charges_e": ["Re +0.17"], "one_electron_levels_in_the_gap_eV": {"HSE06": ["0.49: up, filled, 53% on W, 28% on Te, 19% on Re", "1.42: down, empty, 67% on W, 19% on Te, 14% on Re"], "r²SCAN+rVV10 with spin–orbit coupling": ["0.32: filled", "0.78: empty"]}, "nearest_atoms": ["Re 0.00 0.00 0.00", "Te 1.93 -0.84 1.70", "Te 0.24 2.09 1.70", "Te 0.24 2.09 -1.70", "Te 1.93 -0.84 -1.70", "Te -1.62 -0.94 -1.86", "Te -1.62 -0.94 1.86", "W -1.58 -2.90 0.00", "W -3.30 0.08 0.00", "W -1.58 3.17 0.00", "W 1.96 -2.96 0.00", "W 2.07 3.21 0.00", "W 3.82 0.19 0.00"]}, {"charge": -1, "method": "HSE06", "net_spin_μB": 0, "structure": "One Re lies 0.38 Å sideways from a site of W, with 6 Te at 2.61 (×2) and 2.72 (×4) Å and 4 W at 3.16 (×2) and 3.55 (×2) Å.", "Bader_charges_e": ["Re +0.13"], "one_electron_levels_in_the_gap_eV": {"HSE06": ["0.07: filled, 57% on W, 28% on Te, 15% on Re", "0.67: filled, 49% on W, 28% on Te, 23% on Re"], "r²SCAN+rVV10 with spin–orbit coupling": ["0.45 (×2): filled"]}, "charge_correction_eV": 0.66, "nearest_atoms": ["Re 0.00 0.00 0.00", "Te 0.41 2.13 1.64", "Te 2.05 -0.71 1.64", "Te 0.41 2.13 -1.65", "Te 2.05 -0.71 -1.65", "Te -1.53 -0.88 1.92", "Te -1.53 -0.88 -1.92", "W -1.48 -2.80 0.00", "W -3.16 0.12 0.00", "W -1.45 3.24 0.00", "W 2.08 -2.88 0.00", "W 2.27 3.33 0.00", "W 4.02 0.31 0.00"], "next_states_found": [{"higher_by_eV": {"HSE06": 0.15}, "net_spin_μB": 2, "structure": "One Re lies 0.30 Å sideways from a site of W, with 6 Te at 2.64 (×2), 2.69 (×2) and 2.73 (×2) Å and 3 W at 3.21, 3.31 and 3.49 Å."}, {"higher_by_eV": {"HSE06": 0.2}, "net_spin_μB": 0, "structure": "One Re lies 0.30 Å sideways from a site of W, with 6 Te at 2.63 (×2), 2.69 (×2) and 2.73 (×2) Å and 3 W at 3.22, 3.32 and 3.47 Å. Its moments are opposed (a broken-symmetry state), so this isn't a true gap between multiplets."}]}], "lowest_neutral_shapes_of_the_search": [{"method": "r²SCAN+rVV10, roughly, in the small cell", "above_the_lowest_eV": 0.0, "net_spin_μB": 1, "structure": "One Re lies 0.23 Å sideways from a site of W, with 6 Te at 2.65 (×2) and 2.72 (×4) Å and 4 W at 3.32 (×2) and 3.57 (×2) Å."}, {"method": "r²SCAN+rVV10, roughly, in the small cell", "above_the_lowest_eV": 0.51, "net_spin_μB": 1, "structure": "One Re lies 0.31 Å sideways from a site of W, with 6 Te at 2.69 (×2) and 2.77 (×4) Å and 4 W at 3.00 (×2) and 3.55 (×2) Å. Of the host's atoms, these have drawn together: W–W from 3.54 to 2.92 Å (×2), W–W from 3.54 to 2.94 Å (×2) and W–W from 3.54 to 2.95 Å (×3)."}, {"method": "r²SCAN+rVV10, roughly, in the small cell", "above_the_lowest_eV": 2.06, "net_spin_μB": 1, "structure": "One Re lies 0.18 Å from the sheet's middle plane, in a hollow, with 2 W at 2.62 and 2.64 Å and 7 Te at 2.66 (×3), 2.68, 2.87, 2.95 and 3.33 Å. A site of W is empty, and around it Te–Te is 3.34, 3.37, 3.42, 3.56 (×2), 3.59, 3.61, 3.67 and 3.99 Å, against 3.54 and 3.60 Å in the perfect sheet. Of the host's atoms, these have drawn together: W–W from 3.54 to 3.16 Å."}], "run_times": ["r²SCAN+rVV10 single point in our DFT code (36 atoms): 15 s on 4 vCPUs (AMD EPYC).", "r²SCAN+rVV10 rough relaxations of the search, up to eight in turn, in our DFT code, 18 runs (36 atoms): 62 to 3,626 s each on 4 vCPUs (AMD EPYC, Intel Xeon).", "relaxations with a learned potential, and not DFT (36 atoms): 11 s on one shared H100.", "relaxations with the learned potential PET-MAD, and not DFT (36 atoms): 54 s on 16 vCPUs (Intel Xeon).", "r²SCAN+rVV10 single point in our DFT code, 5 runs (108 atoms): 45 to 231 s each on 16 vCPUs (AMD EPYC, Intel Xeon).", "r²SCAN+rVV10 relaxation in our DFT code, 9 runs (108 atoms): 80 to 388 s each on 16 vCPUs (AMD EPYC, Intel Xeon).", "HSE06 single point in our DFT code (108 atoms): 13 s on one H100.", "HSE06 relaxation in our DFT code, 4 runs (108 atoms): 159 to 489 s each on 16 vCPUs (AMD EPYC).", "HSE06 relaxation in our DFT code, 6 runs (108 atoms): 12 to 34 s each on one H200.", "HSE06 search for a lower electronic state in our DFT code, 3 runs (108 atoms): 46 to 89 s each on one H200.", "r²SCAN+rVV10 search for a lower electronic state in our DFT code, 3 runs (108 atoms): 297 to 550 s each on 16 vCPUs (AMD EPYC, Intel Xeon).", "screened hybrid single point in our DFT code (108 atoms): 33 s on one H200.", "screened hybrid single point with a search for a lower electronic state in our DFT code, 3 runs (108 atoms): 47 to 114 s each on one H200.", "rev-vdW-DF2 single point in our DFT code (108 atoms): 26 s on 16 vCPUs (AMD EPYC).", "rev-vdW-DF2 relaxation with a search for a lower electronic state in our DFT code, 3 runs (108 atoms): 54 to 246 s each on 16 vCPUs (AMD EPYC, Intel Xeon).", "r²SCAN+rVV10 spin–orbit single point in our DFT code (108 atoms): 17 s on one H200.", "r²SCAN+rVV10 spin–orbit single point with a search for a lower electronic state in our DFT code, 3 runs (108 atoms): 23 to 43 s each on one H200."]}